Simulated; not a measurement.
{"series": "A free film of polar orthorhombic (Pca2₁) Hf0.5Zr0.5O2 with (100) faces, 2 layers of cations thick, bare", "what_changes": "the strain", "about": "These values are gathered from the members' own records, and the series may have further members that aren't given here. A pair of members is compared in the methods that have both. The methods disagree on it if two put it in opposite orders, each by more than any stated margin, and it's otherwise too close to tell if one is within that margin. Signs are counted likewise. A percentage is null where the mean size is within the margin. Agreement between methods doesn't show that they're right.", "quantities": [{"quantity": "the film's energy over the compound's usual crystal, in meV per cation", "methods_and_checks": ["Single points, in VASP unless another code is named, on r²SCAN+rVV10 structures that the learned potential PET-MAD searched, at 0 K with static nuclei. One-shot HSE06 is HSE06's energy and levels on r²SCAN+rVV10's orbitals, without self-consistency. r²SCAN+rVV10's bare surface energies, as means over Wulff shapes, against 17 measured on oxides, nearly all by calorimetry on powders: 28% off on average (our mark is 25%), and 7 are too large in size; the changes between them are 79% off (mark 50%), and 37 of 49 go the right way. This missed our marks. The measurements disagree too: monoclinic ZrO2 has 3.45 J/m² by its heat of solution (Radha et al., 2009), and 1.93 by that of adsorbing water (Drazin and Castro, 2015). r²SCAN+rVV10's shifts of the outer atoms, against 18 from diffraction on TiO2, Al2O3, MgO and ZnO: 64% off on average (our mark is 40%), and 12 are too large in size; 16 of 18 have the right sign. This missed our marks. A search with twice the effort, from another seed, found a lower form, by over 0.02 J/m², in 0 of 40 bare films that keep their phase. The largest gain was 0.00 J/m², or 0% of their mean surface energy. The records give the forms so found, but a film with no such start may have missed as much."], "members": [{"member": "at its crystal's own lattice", "note": "It has left its phase, as it was cut.", "r²SCAN+rVV10": 1340.8, "r²SCAN": 1163.3, "PBEsol": 1123.9, "LDA": 1329.0, "one-shot HSE06": 1062.6, "HSE06": 1062.4}, {"member": "with its lattice free", "note": "It has left its phase, as it was cut. DFT relaxed no start in that phase.", "r²SCAN+rVV10": 888.0, "r²SCAN": 713.0, "PBEsol": 668.0, "LDA": 857.4, "one-shot HSE06": 593.5, "HSE06": 594.6}], "agreement": {"margin": 8.0, "all methods": {"on_each_member's_sign": {"agree": 2, "disagree": 0}, "on_each_pair's_order": {"agree": 1, "disagree": 0}}, "r²SCAN against r²SCAN+rVV10": {"on_each_member's_sign": {"agree": 2, "disagree": 0}, "on_each_pair's_order": {"agree": 1, "disagree": 0}, "mean_difference": -176.0, "mean_absolute_difference_as_percent_of_the_mean_size": 15.8, "mean_absolute_difference_in_changes_between_members_as_percent_of_their_mean_size": 0.6}, "PBEsol against r²SCAN+rVV10": {"on_each_member's_sign": {"agree": 2, "disagree": 0}, "on_each_pair's_order": {"agree": 1, "disagree": 0}, "mean_difference": -218.0, "mean_absolute_difference_as_percent_of_the_mean_size": 19.6, "mean_absolute_difference_in_changes_between_members_as_percent_of_their_mean_size": 0.7}, "LDA against r²SCAN+rVV10": {"on_each_member's_sign": {"agree": 2, "disagree": 0}, "on_each_pair's_order": {"agree": 1, "disagree": 0}, "mean_difference": -21.2, "mean_absolute_difference_as_percent_of_the_mean_size": 1.9, "mean_absolute_difference_in_changes_between_members_as_percent_of_their_mean_size": 4.2}, "one-shot HSE06 against r²SCAN+rVV10": {"on_each_member's_sign": {"agree": 2, "disagree": 0}, "on_each_pair's_order": {"agree": 1, "disagree": 0}, "mean_difference": -286.0, "mean_absolute_difference_as_percent_of_the_mean_size": 25.7, "mean_absolute_difference_in_changes_between_members_as_percent_of_their_mean_size": 3.6}, "HSE06 against r²SCAN+rVV10": {"on_each_member's_sign": {"agree": 2, "disagree": 0}, "on_each_pair's_order": {"agree": 1, "disagree": 0}, "mean_difference": -286.0, "mean_absolute_difference_as_percent_of_the_mean_size": 25.7, "mean_absolute_difference_in_changes_between_members_as_percent_of_their_mean_size": 3.3}}}, {"quantity": "the film's gap, in eV", "methods_and_checks": ["Single points, in VASP unless another code is named, on r²SCAN+rVV10 structures that the learned potential PET-MAD searched, at 0 K with static nuclei. One-shot HSE06 is HSE06's energy and levels on r²SCAN+rVV10's orbitals, without self-consistency. The crystals' ionisation energies in HSE06, one-shot or self-consistent, against 9 from photoemission on oxides and GaN: 7% off on average (our mark is 10%), and 3 are too large in size; the changes between them are 71% off (mark 50%), and 24 of 27 go the right way. This missed our marks. A search with twice the effort, from another seed, found a lower form, by over 0.02 J/m², in 0 of 40 bare films that keep their phase. The largest gain was 0.00 J/m², or 0% of their mean surface energy. The records give the forms so found, but a film with no such start may have missed as much. One-shot gaps are wider than self-consistent ones by 10% in TiO2, 32% in CeO2, and within 5% of them in our other compounds that had both."], "members": [{"member": "at its crystal's own lattice", "note": "It has left its phase, as it was cut.", "r²SCAN+rVV10": 4.33, "one-shot HSE06": 5.56, "HSE06": 5.45}, {"member": "with its lattice free", "note": "It has left its phase, as it was cut. DFT relaxed no start in that phase.", "r²SCAN+rVV10": 5.31, "one-shot HSE06": 6.58, "HSE06": 6.47}], "agreement": {"margin": 0.05, "all methods": {"on_each_member's_sign": {"agree": 2, "disagree": 0}, "on_each_pair's_order": {"agree": 1, "disagree": 0}}, "one-shot HSE06 against r²SCAN+rVV10": {"on_each_member's_sign": {"agree": 2, "disagree": 0}, "on_each_pair's_order": {"agree": 1, "disagree": 0}, "mean_difference": 1.25, "mean_absolute_difference_as_percent_of_the_mean_size": 25.9, "mean_absolute_difference_in_changes_between_members_as_percent_of_their_mean_size": 4.1}, "HSE06 against r²SCAN+rVV10": {"on_each_member's_sign": {"agree": 2, "disagree": 0}, "on_each_pair's_order": {"agree": 1, "disagree": 0}, "mean_difference": 1.14, "mean_absolute_difference_as_percent_of_the_mean_size": 23.7, "mean_absolute_difference_in_changes_between_members_as_percent_of_their_mean_size": 4.1}}}, {"quantity": "the vacuum's level beside the polarisation's negative face, over that beside its positive one, in eV", "methods_and_checks": ["Single points, in VASP unless another code is named, on r²SCAN+rVV10 structures that the learned potential PET-MAD searched, at 0 K with static nuclei. One-shot HSE06 is HSE06's energy and levels on r²SCAN+rVV10's orbitals, without self-consistency. It hasn't been checked against measurements. A search with twice the effort, from another seed, found a lower form, by over 0.02 J/m², in 0 of 40 bare films that keep their phase. The largest gain was 0.00 J/m², or 0% of their mean surface energy. The records give the forms so found, but a film with no such start may have missed as much."], "members": [{"member": "at its crystal's own lattice", "note": "It has left its phase, as it was cut.", "r²SCAN+rVV10": 0.0, "r²SCAN": 0.0, "PBEsol": 0.0, "LDA": 0.0}, {"member": "with its lattice free", "note": "It has left its phase, as it was cut. DFT relaxed no start in that phase.", "r²SCAN+rVV10": 0.0, "r²SCAN": 0.0, "PBEsol": 0.0, "LDA": 0.0}], "agreement": {"margin": 0.05, "all methods": {"on_each_member's_sign": {"agree": 0, "disagree": 0, "too_close_to_tell": 2}, "on_each_pair's_order": {"agree": 0, "disagree": 0, "too_close_to_tell": 1}}, "r²SCAN against r²SCAN+rVV10": {"on_each_member's_sign": {"agree": 0, "disagree": 0, "too_close_to_tell": 2}, "on_each_pair's_order": {"agree": 0, "disagree": 0, "too_close_to_tell": 1}, "mean_difference": 0.0, "mean_absolute_difference_as_percent_of_the_mean_size": null, "mean_absolute_difference_in_changes_between_members_as_percent_of_their_mean_size": null}, "PBEsol against r²SCAN+rVV10": {"on_each_member's_sign": {"agree": 0, "disagree": 0, "too_close_to_tell": 2}, "on_each_pair's_order": {"agree": 0, "disagree": 0, "too_close_to_tell": 1}, "mean_difference": 0.0, "mean_absolute_difference_as_percent_of_the_mean_size": null, "mean_absolute_difference_in_changes_between_members_as_percent_of_their_mean_size": null}, "LDA against r²SCAN+rVV10": {"on_each_member's_sign": {"agree": 0, "disagree": 0, "too_close_to_tell": 2}, "on_each_pair's_order": {"agree": 0, "disagree": 0, "too_close_to_tell": 1}, "mean_difference": 0.0, "mean_absolute_difference_as_percent_of_the_mean_size": null, "mean_absolute_difference_in_changes_between_members_as_percent_of_their_mean_size": null}}}]}